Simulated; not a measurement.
{"series": "XPS lines: the passivants of one O vacancy (at O134, a vacancy of O) in a stack of amorphous Al₂O₃ on amorphous InGa₃Zn₂O₈, by the passivant", "what_changes": "the passivant. The atom with the hole differs too, as each member says", "about": "These values are gathered from the members' own records, and the series may have further members that aren't given here. A pair of members is compared in the methods that have both. The methods disagree on it if two put it in opposite orders, each by more than any stated margin, and it's otherwise too close to tell if one is within that margin. Signs are counted likewise. A percentage is null where the mean size is within the margin. Agreement between methods doesn't show that they're right.", "quantities": [{"quantity": "the change that the defect makes in an atom's Al 2p binding energy, in eV, with the defect in charge 0", "methods_and_checks": ["XPS binding energies by ΔSCF in VASP 6.6.1, with plane waves to 420 eV and PAW potentials, in the screened hybrid HSE06, the meta-GGA r²SCAN and the GGA PBEsol, each self-consistent. A binding energy is the total energy with one core electron taken from one atom, less the ground state's, with the atoms held. The valence electrons relax about the hole. The hole is spherical and has no spin, and the other core electrons are frozen, so there are no multiplets, spin–orbit splittings, satellites or widths. The structures were relaxed beforehand in our DFT code's HSE06. The runs have the one k-point (¼, ¼, ¼). The electron leaves the cell, and the hole's periodic images are removed by this study's own solution of Komsa and Pasquarello's model, with the layers' calculated optical permittivities. That leaves a lone hole at its nearest interface, with the thick layer on each side going on for ever, and with any layer of under 8.5 Å between them as it is. No layer has free carriers. The defect has the lowest form that a search found near its site, from starts that were built by rule or proposed by learned potentials. It's named as it was built, and its bonds show what it became. Only a few of the added and near atoms have a hole. Most near ones were picked for a bond to an added atom or for the largest change of their potential in our DFT code, so they aren't typical. Each charge has the spin that a search for lower electronic states found in our DFT code, and keeps it with the hole. Of the charges that stayed at the defect, those given are up to three that HSE06 has lowest as the Fermi level crosses the upper half of the gap of amorphous InGa₃Zn₂O₈, with the one at its top, and the neutral one of a bare O vacancy. None under −4 was tried, and those over +4 only for some impurities and added protons. The defect's own images are removed by that model too, with static permittivities, and its cell is lined up with the clean stack at the far atoms. Each binding energy is calculated as a difference from the same line in a gas, and put on an absolute scale by the measured Al 2p at 79.33 eV in Al(C₅H₇O₂)₃ (as given in Schaaf, Lawrence Berkeley Laboratory preprint LBL-4176, 1975, on an old scale that is probably about 0.2 eV low). A shift uses no measured value. The valence edge of amorphous InGa₃Zn₂O₈ is its bulk's, at the layer's middle in the clean stack, in each functional's own bands, and a crystal's includes spin–orbit coupling. Its distance from this cell's last filled level is our DFT code's, with r²SCAN's for PBEsol. A measurement from the Fermi level is higher by that level's height over the edge. Against measurements, this study's HSE06 values (r²SCAN's at metals) were off on average by 0.32 eV (28.4%) in 55 shifts of atoms at interfaces or defects (with the right sign in 50 of the 51 of 0.3 eV or more), 0.33 eV (12.1%) in 16 shifts between layers (with the right sign in 16 of the 16 of 0.3 eV or more) and 0.42 eV (42% of a typical shift of 1 eV) in 38 lines counted from another element's or from a metal's Fermi level. Our marks are 25% with nine right signs in ten for each of the first two groups, and 0.5 eV for the third. By those, the first misses. Without GeO₂'s values, whose miss led us to change Ge's PAW file, the first group was 0.29 eV (26.6%) off, and the first misses. 49 more measured values have no calculated one. A measured peak's assignment to a bonding is itself often inferred, and some were measured on another shell, as Ga's and Ge's 3d. As a test of the frozen core, HSE06's shifts between gas molecules were set against all-electron ΔSCF in PySCF: Al 2p was, on average over 2 shifts, 0.15 eV (12%) off. Each value is one atom's, in one small model, and atoms of one bonding differ by a few tenths of an eV in a glass. The core is frozen but for the hole."], "members": [{"member": "a vacancy of O, with NH (built at O134), 0.6 Å into the amorphous Al₂O₃ from interface 1: Al149, bonded to the added N, with bonds to three O and one N", "note": "With the defect in charge 0, 7 bonds beyond the defect's own atoms have formed or broken, so the changes include a rearrangement of the stack."}, {"member": "a vacancy of O, with S (built at O134), 0.6 Å into the amorphous Al₂O₃ from interface 1: Al149, bonded to the added S, with bonds to four O and one S", "note": "With the defect in charge 0, 5 bonds beyond the defect's own atoms have formed or broken, so the changes include a rearrangement of the stack.", "HSE06": -0.08, "r²SCAN": -0.08, "PBEsol": -0.08}]}, {"quantity": "the change that the defect makes in an atom's O 1s binding energy, in eV, with the defect in charge 0", "methods_and_checks": ["XPS binding energies by ΔSCF in VASP 6.6.1, with plane waves to 420 eV and PAW potentials, in the screened hybrid HSE06, the meta-GGA r²SCAN and the GGA PBEsol, each self-consistent. A binding energy is the total energy with one core electron taken from one atom, less the ground state's, with the atoms held. The valence electrons relax about the hole. The hole is spherical and has no spin, and the other core electrons are frozen, so there are no multiplets, spin–orbit splittings, satellites or widths. The structures were relaxed beforehand in our DFT code's HSE06. The runs have the one k-point (¼, ¼, ¼). The electron leaves the cell, and the hole's periodic images are removed by this study's own solution of Komsa and Pasquarello's model, with the layers' calculated optical permittivities. That leaves a lone hole at its nearest interface, with the thick layer on each side going on for ever, and with any layer of under 8.5 Å between them as it is. No layer has free carriers. The defect has the lowest form that a search found near its site, from starts that were built by rule or proposed by learned potentials. It's named as it was built, and its bonds show what it became. Only a few of the added and near atoms have a hole. Most near ones were picked for a bond to an added atom or for the largest change of their potential in our DFT code, so they aren't typical. Each charge has the spin that a search for lower electronic states found in our DFT code, and keeps it with the hole. Of the charges that stayed at the defect, those given are up to three that HSE06 has lowest as the Fermi level crosses the upper half of the gap of amorphous InGa₃Zn₂O₈, with the one at its top, and the neutral one of a bare O vacancy. None under −4 was tried, and those over +4 only for some impurities and added protons. The defect's own images are removed by that model too, with static permittivities, and its cell is lined up with the clean stack at the far atoms. Each binding energy is calculated as a difference from the same line in a gas, and put on an absolute scale by the measured O 1s at 539.9 eV in H₂O (as given in Huang, J. Chem. Theory Comput., 20, 7990, 2024). A shift uses no measured value. The valence edge of amorphous InGa₃Zn₂O₈ is its bulk's, at the layer's middle in the clean stack, in each functional's own bands, and a crystal's includes spin–orbit coupling. Its distance from this cell's last filled level is our DFT code's, with r²SCAN's for PBEsol. A measurement from the Fermi level is higher by that level's height over the edge. Against measurements, this study's HSE06 values (r²SCAN's at metals) were off on average by 0.32 eV (28.4%) in 55 shifts of atoms at interfaces or defects (with the right sign in 50 of the 51 of 0.3 eV or more), 0.33 eV (12.1%) in 16 shifts between layers (with the right sign in 16 of the 16 of 0.3 eV or more) and 0.42 eV (42% of a typical shift of 1 eV) in 38 lines counted from another element's or from a metal's Fermi level. Our marks are 25% with nine right signs in ten for each of the first two groups, and 0.5 eV for the third. By those, the first misses. Without GeO₂'s values, whose miss led us to change Ge's PAW file, the first group was 0.29 eV (26.6%) off, and the first misses. 49 more measured values have no calculated one. A measured peak's assignment to a bonding is itself often inferred, and some were measured on another shell, as Ga's and Ge's 3d. Of the shifts in the first two groups, O's 12 were 0.50 eV (32.1%) off. As a test of the frozen core, HSE06's shifts between gas molecules were set against all-electron ΔSCF in PySCF: O 1s was, on average over 15 shifts, 0.02 eV (1%) off. Each value is one atom's, in one small model, and atoms of one bonding differ by a few tenths of an eV in a glass. The core is frozen but for the hole."], "members": [{"member": "a vacancy of O, with NH (built at O134), 0.6 Å into the amorphous Al₂O₃ from interface 1: O204, 3.3 Å from the defect's centre, with bonds to two Al and one Ga", "note": "With the defect in charge 0, 7 bonds beyond the defect's own atoms have formed or broken, so the changes include a rearrangement of the stack."}, {"member": "a vacancy of O, with S (built at O134), 0.6 Å into the amorphous Al₂O₃ from interface 1: O112, 3.1 Å from the defect's centre, with bonds to one Al, one In and one Zn", "note": "With the defect in charge 0, 5 bonds beyond the defect's own atoms have formed or broken, so the changes include a rearrangement of the stack."}]}]}